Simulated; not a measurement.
{"formula": "ScVCo", "space_group": "Imma", "property": "a calculation that gave no result", "of": {"calculation": "magnetocrystalline anisotropy", "settings": {"functional": "r2SCAN", "self-consistent": false}}, "method": {"name": "magnetocrystalline anisotropy, for the crystal as relaxed in r²SCAN", "program": "dft"}, "notes": ["The remaining notes are on the crystal's structure and ground state.", "r²SCAN puts the magnetic metals Cr, Fe and Co too low in energy beside many of their compounds, so one that has been made can seem unstable, most of all where that element is among its competing phases."], "caution": "The crystal's structure or ground state is in some doubt; see the notes after the results.", "structure": {"cell": {"a": 5.028, "b": 5.23, "c": 6.726}, "sites": [["Sc", "4e", 0, 0.25, 0.6323], ["V", "4c", 0.25, 0.25, 0.25], ["Co", "4a", 0, 0, 0]], "relaxed_in": "r²SCAN", "starting_structure": "a calculated one from the Alexandria database"}, "ground_state": {"method": "r²SCAN", "program": "dft", "energy_above_hull_meV_per_atom": 95, "magnetic_order": "ferrimagnetic", "kind_of_order_is_decided_in_this_method": false}, "notes_on_the_results": {"notes": ["The anisotropy is not settled, since the spins' response to spin–orbit coupling comes out unstable. An unstable response may be the method's fault, or the calculated collinear order may be no minimum.", "The remaining notes are on the crystal's structure and ground state.", "The magnetic order is undecided, since the lowest states are too close to rank with confidence. DFT often gives a metal weak moments that the real one lacks, so this one's may not be real."]}, "run_times": {"this_calculation": ["r²SCAN single point with force-theorem magnetic anisotropy, stopped by an error, 3 runs (6 atoms, 432 k-points, spin-polarised): 29 to 62 s each on 16 vCPUs, summing to 2.1 min."]}}